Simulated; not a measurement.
{"formula": "Ba3Pt4Sb4", "space_group": "Immm", "property": "plasma frequency and Fermi velocity", "method": {"name": "r²SCAN+rVV10", "program": "The DFT code and BoltzTraP2 26.3.1", "known_error": "In our tests on 28 metals, its plasma frequencies missed the measured ones by 13% in the median and were mostly too high, most of all in the magnets Fe and FeSn, at 1.7 and 2.6 times the measured."}, "notes": ["BoltzTraP2 interpolated the bands from 6108 irreducible k-points. The sums over the Fermi surface are at 300 K, without spin–orbit coupling. The plasma frequency is Drude's, unscreened. All electrons are taken to have one mean free path λ, which isn't calculated. Correlations that make electrons heavier are left out."], "values": {"plasma_frequency_eV": 3.14, "rms_fermi_velocity_1e5_m_per_s": 5.68, "resistivity_times_mean_free_path_1e-16_ohm_m2": 30.7, "lowest_plasma_frequency_eV": 1.93, "highest_plasma_frequency_eV": 4.03, "resistivity_times_mean_free_path_along_best_axis_1e-16_ohm_m2": 21.5, "resistivity_times_mean_free_path_along_worst_axis_1e-16_ohm_m2": 79.1}, "structure": {"cell": {"a": 4.717, "b": 4.85, "c": 25.926}, "sites": [["Ba", "2a", 0, 0, 0], ["Ba", "4j", 0.5, 0, 0.145], ["Pt", "4i", 0, 0, 0.4474], ["Pt", "4j", 0.5, 0, 0.298], ["Sb", "4i", 0, 0, 0.2491], ["Sb", "4j", 0.5, 0, 0.4023]], "relaxed_in": "r²SCAN+rVV10", "starting_structure": "a calculated one from the Alexandria database"}, "ground_state": {"method": "r²SCAN+rVV10", "program": "dft", "energy_above_hull_meV_per_atom": 39, "magnetic_order": "none"}, "notes_on_the_results": {"notes": ["The plasma frequency is 4.03 eV along a, 3.10 along b and 1.93 along c, with a root mean square of 3.14. On their own k-mesh, these sums have 0.31 states per eV and atom at the Fermi level.", "The resistivity times λ is 21.5 × 10⁻¹⁶ Ω m² along a, 25.8 along b and 79.1 along c, with a harmonic mean of 30.7."]}, "run_times": {"this_property": ["r²SCAN+rVV10 single point with band energies, 16 runs (11 atoms, 144 k-points): from 11 s (bands at 57 k-points) to 80 s (bands at 1,221 k-points) on 16 vCPUs, summing to 12 min.", "BoltzTraP2, band interpolation and Boltzmann transport, 5 runs (11 atoms, 6 bands): from 4 s (57 irreducible k-points) to 26 s (2,273 irreducible k-points) on 4 vCPUs, summing to 45 s.", "BoltzTraP2, band interpolation and Boltzmann transport (11 atoms, 6 bands, 6,108 irreducible k-points): 1.9 min on 32 vCPUs (AMD EPYC).", "Together these used 4.2 vCPU-hours."]}}